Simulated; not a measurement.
{"formula": "Mn3Sb(PO4)4", "space_group": "Cm", "property": "band gap", "method": {"name": "HSE06, without phonons or spin–orbit coupling, but for the values that name the coupling", "program": "dft", "known_error": "In our tests on 44 magnetic insulators of 3d metals, HSE06 missed the measured gap, mostly an edge of absorption, by 0.7 eV on average, and was usually too wide."}, "notes": ["Whether the gap is direct is judged in the zone of the magnetic cell, which is twice as large as the crystal's primitive cell and folds its bands.", "HSE06 can hold up moments and open a false gap in a compound that is really a metal, as many with one d electron or a mixed valence are.", "That is with the moments along c, and is only an estimate, since a magnet's band edges may be other states in the two methods.", "The remaining notes are on the crystal's structure and ground state.", "r²SCAN+U can choose the wrong magnetic order, or give one to a crystal that really has none."], "caution": "The crystal's structure or ground state is in some doubt; see the notes after the results.", "values": {"band_gap_eV": 0.6, "gap_type": "direct", "least_direct_gap_eV": 0.6, "band_gap_with_spin_orbit_eV": 0.6, "sizes_of_the_largest_moments_within_atomic_spheres_μB": {"Mn": 4.03}}, "structure": {"cell": {"a": 9.775, "b": 12.173, "c": 9.841, "beta": 92.11}, "sites": [["Mn", "2a", 0, 0, 0], ["Mn", "2a", 0.4921, 0, 0.0058], ["Mn", "4b", 0.0825, 0.2498, 0.4378], ["Mn", "4b", 0.2515, 0.2502, 0.933], ["Sb", "2a", 0.3164, 0, 0.5044], ["Sb", "2a", 0.8343, 0, 0.5156], ["P", "2a", 0.1081, 0, 0.2999], ["P", "2a", 0.2324, 0, 0.8183], ["P", "2a", 0.5983, 0, 0.3211], ["P", "2a", 0.7305, 0, 0.8231], ["P", "4b", 0.3481, 0.2379, 0.6374], ["P", "4b", 0.4955, 0.25, 0.1146], ["O", "2a", 0.1391, 0, 0.1509], ["O", "2a", 0.1958, 0, 0.6604], ["O", "2a", 0.3879, 0, 0.838], ["O", "2a", 0.444, 0, 0.3542], ["O", "2a", 0.6071, 0, 0.1684], ["O", "2a", 0.6906, 0, 0.6707], ["O", "2a", 0.8879, 0, 0.8372], ["O", "2a", 0.9577, 0, 0.3216], ["O", "4b", 0.1502, 0.25, 0.0907], ["O", "4b", 0.1752, 0.4024, 0.391], ["O", "4b", 0.1654, 0.1007, 0.8821], ["O", "4b", 0.1677, 0.3995, 0.8936], ["O", "4b", 0.1878, 0.0956, 0.3836], ["O", "4b", 0.1964, 0.2402, 0.6087], ["O", "4b", 0.378, 0.2467, 0.7898], ["O", "4b", 0.4144, 0.1271, 0.5795], ["O", "4b", 0.4259, 0.3238, 0.5563], ["O", "4b", 0.4213, 0.1504, 0.0445], ["O", "4b", 0.4243, 0.3507, 0.0461], ["O", "4b", 0.4736, 0.2483, 0.2658]], "relaxed_in": "r²SCAN+U (U = 1.7 eV on Mn)", "starting_structure": "a calculated one from the Materials Project"}, "ground_state": {"method": "r²SCAN+U", "program": "dft", "energy_above_hull_meV_per_atom": 69, "band_gap_eV": 0.05, "band_gap_with_spin_orbit_eV": 0.05, "magnetic_order": "antiferromagnetic", "kind_of_order_is_decided_in_this_method": false}, "notes_on_the_results": {"notes": ["Spin–orbit coupling doesn't change the gap in r²SCAN+U on this structure, and so is taken not to change HSE06's.", "The coupling changes the ground state's gap by at most a third, and on average narrows its direct gaps by under a third of the least one, so the bands are taken not to be inverted by it.", "The remaining notes are on the crystal's structure and ground state.", "The magnetic order is undecided, since the lowest states are too close to rank with confidence.", "The ground state's band edges weren't searched for again with spin–orbit coupling, so its gap with that may be too wide."]}, "run_times": {"this_property": ["HSE06 single point with band energies, 3 runs (96 atoms, 4 k-points, spin-polarised): from 2.2 min (bands at 3 k-points) to 3.8 min (bands at 5 k-points) on 32 vCPUs (AMD EPYC), summing to 8.3 min.", "PBEsol+U single point, 2 runs (96 atoms, 4 k-points, spin-polarised): 18 to 21 s each on 16 vCPUs.", "PBEsol+U search for the lowest filling of the orbitals (96 atoms, 4 k-points, spin-polarised, light settings): 47 s on 16 vCPUs (AMD EPYC).", "Together these used 4.8 vCPU-hours."]}}